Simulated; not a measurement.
{"material": "amorphous Ta₇₁Al₁₈Ba₁₁ oxide", "family": "optical oxide films and glasses", "design": {"base": "Ta", "second": "Al", "second_percent": 18, "third": "Ba", "third_percent": 11, "fourth": null, "fourth_percent": 0}, "nominal_atomic_percent": {"Al": 5.71, "Ba": 3.49, "O": 68.3, "Ta": 22.5}, "method": "One cell of this glass, which learned potentials quenched from the melt and DFT then relaxed. One cell's values scatter about the glass's. Springs kept the hot anions from pairing. So fast a quench leaves more disorder than a real glass has, and the composition may really crystallise or unmix. VASP then calculated the cells in r²SCAN+rVV10 at one k-point, without spin. A cell counts as relaxed if no force is over 0.15 eV/Å. A learned potential proposes how the ions follow a strain or a field, and directions in which it slides are pinned. That can leave one cell's modulus a fifth too high. The moduli are Voigt's averages, an upper bound. Neighbours are counted within 1.32 times the cation's usual distance to its three nearest anions, and their means are over the cations. The mean bond length averages each kind of bond's median. The formation energy is from the elements' crystals and molecules, whose runs had their own cutoff and k-meshes, with no correction. The electrons' responses are plain r²SCAN's. The spectrum is of independent electrons on a finer mesh, with the empty bands raised by HSE06's shift. Tauc's line is fitted where α is 30,000 to 200,000 per cm, and no gap is given where it ends well below the cells' lowest transitions. The index is at 633 nm, from ε∞ in a finite field, with that spectrum's dispersion.", "check_against_measurements": {"summary": "Against measurements on dense films and bulk glasses of oxides and oxynitrides, this method's mean error, and its root-mean-square error in a change, were: density 1% low and 5% (45 cases); Young's modulus 18% low and 21% (29 cases); index 1% high and 3% (34 cases); dielectric constant κ 3% low and 37% (76 cases); Tauc gap 13% low and 23% (31 cases, and 1 with no value). Over amorphous materials of all sorts, they were 1% high and 2% for 50 bond lengths, and 1% high and 13% for 53 coordination numbers. No formation energy or thermal conductivity was compared.", "properties": {"density": {"bar": "met", "least_change_taken_as_resolved": "12%"}, "Young's modulus": {"bar": "missed, with an error in a change of 21% (23% among films), against a bar of 11% and 64% for predicting no change", "least_change_taken_as_resolved": "26%"}, "refractive index": {"bar": "missed, with an error in a change of 4.1% among films, against a bar of 3.5% and 19% for predicting no change", "least_change_taken_as_resolved": "7%"}, "dielectric constant κ": {"bar": "missed, with an error in a change of 37% (45% among films), against a bar of 15% and 90% for predicting no change", "least_change_taken_as_resolved": "57%"}, "Tauc gap": {"bar": "missed, with an error in a change of 23%, against a bar of 9% and 39% for predicting no change", "least_change_taken_as_resolved": "26%"}, "mean bond length": {"bar": "missed, with an error in a change of 2.7% among films, against a bar of 2% and 22% for predicting no change", "least_change_taken_as_resolved": "4%"}, "mean coordination number": {"bar": "missed, with an error in a change of 13% (15% among films), against a bar of 10% and 69% for predicting no change", "least_change_taken_as_resolved": "17%"}}}, "atoms_in_the_cell": {"Al": 6, "Ba": 4, "O": 68, "Ta": 22}, "density_g_per_cm3": 6.921, "youngs_modulus_gpa": 104.224, "mean_coordination": 6.0, "mean_bond_length_angstrom": 2.111, "formation_energy_ev_per_atom": -3.144, "static_dielectric_constant": 16.34, "refractive_index": 2.002, "tauc_gap_ev": 4.894, "bulk_modulus_gpa": 84.601, "shear_modulus_gpa": 40.251, "electronic_dielectric_constant": 3.868, "hse06_gap_between_levels_at_gamma_ev": 4.692, "failures": [], "structure_from_the_learned_potential": {"cubic_cell_side_angstrom": 11.178, "positions_angstrom": {"Al": [[6.357, 7.747, 5.395], [6.477, 10.936, 10.496], [8.506, 5.565, 4.883], [10.484, 0.004, 2.407], [3.125, 5.804, 1.376], [3.217, 4.803, 6.905]], "Ba": [[3.764, 8.253, 8.967], [5.021, 8.712, 2.129], [0.449, 2.895, 0.408], [9.247, 8.352, 7.691]], "O": [[10.913, 9.896, 1.107], [2.082, 10.937, 4.592], [9.607, 1.466, 1.78], [11.123, 8.712, 3.479], [0.109, 10.767, 6.634], [0.925, 0.917, 2.118], [2.32, 8.543, 4.964], [9.538, 9.561, 5.289], [9.353, 10.858, 10.317], [2.916, 5.566, 10.831], [9.155, 2.06, 4.472], [3.014, 2.791, 10.906], [7.566, 0.154, 5.293], [7.469, 4.458, 3.642], [2.626, 7.334, 1.935], [7.665, 5.852, 1.248], [4.562, 10.958, 3.706], [4.94, 8.842, 5.621], [1.747, 5.821, 4.121], [0.072, 0.962, 9.057], [9.928, 1.97, 6.905], [4.883, 10.559, 9.901], [7.283, 4.914, 6.127], [6.331, 7.375, 7.28], [3.11, 6.628, 6.881], [0.03, 6.888, 1.255], [9.424, 6.469, 3.552], [9.87, 4.706, 5.646], [0.703, 3.241, 4.531], [4.903, 6.095, 1.52], [9.45, 8.137, 10.348], [7.241, 4.028, 9.121], [5.948, 2.585, 5.315], [1.329, 4.939, 6.552], [3.067, 2.143, 3.455], [7.31, 0.95, 9.434], [8.956, 10.183, 2.674], [5.06, 4.044, 3.132], [10.665, 4.103, 8.28], [5.055, 4.714, 6.91], [7.172, 9.671, 0.239], [9.041, 2.63, 9.971], [7.55, 3.213, 1.059], [5.084, 2.477, 9.467], [10.794, 0.139, 4.22], [9.811, 4.185, 2.276], [3.567, 4.224, 5.215], [6.936, 1.6, 3.037], [8.847, 10.971, 7.517], [5.922, 1.178, 0.272], [2.649, 0.675, 9.24], [6.956, 8.699, 3.852], [2.643, 10.25, 7.166], [8.842, 7.926, 1.777], [2.322, 9.761, 2.227], [9.884, 5.126, 10.915], [0.218, 7.89, 6.172], [5.521, 3.996, 0.124], [1.878, 8.61, 10.748], [2.959, 4.036, 8.428], [5.156, 5.723, 9.242], [4.841, 0.396, 6.151], [5.592, 6.352, 4.596], [8.158, 7.288, 5.413], [8.44, 6.01, 8.402], [2.276, 4.389, 2.016], [1.501, 2.144, 6.861], [3.527, 0.534, 1.023]], "Ta": [[1.707, 6.839, 5.643], [11.122, 3.59, 6.339], [6.499, 5.621, 7.872], [1.425, 0.578, 7.754], [9.586, 6.005, 1.644], [2.309, 3.838, 3.815], [8.831, 8.519, 3.727], [4.003, 1.114, 10.461], [3.91, 4.255, 9.967], [9.219, 4.545, 9.316], [5.661, 4.491, 4.957], [9.092, 9.328, 0.436], [1.246, 8.461, 1.24], [9.455, 0.482, 5.645], [2.61, 0.414, 2.691], [8.582, 2.648, 2.783], [6.215, 4.762, 1.767], [6.86, 2.623, 10.504], [9.32, 0.888, 8.953], [3.735, 10.226, 5.559], [0.543, 9.596, 4.983], [6.031, 0.914, 4.57]]}}, "structure_relaxed_by_dft": {"cubic_cell_side_angstrom": 11.151, "positions_angstrom": {"Al": [[6.354, 7.75, 5.398], [6.459, 10.9, 10.465], [8.484, 5.544, 4.878], [10.447, 0.013, 2.403], [3.101, 5.797, 1.35], [3.204, 4.788, 6.908]], "Ba": [[3.78, 8.242, 8.918], [5.023, 8.698, 2.096], [0.45, 2.892, 0.396], [9.278, 8.353, 7.727]], "O": [[10.898, 9.884, 1.1], [2.056, 10.911, 4.585], [9.571, 1.462, 1.766], [11.08, 8.687, 3.48], [0.088, 10.729, 6.636], [0.918, 0.924, 2.124], [2.333, 8.532, 4.962], [9.503, 9.536, 5.286], [9.329, 10.758, 10.212], [2.874, 5.573, 10.779], [9.126, 2.055, 4.465], [3.034, 2.793, 10.902], [7.517, 0.142, 5.238], [7.416, 4.447, 3.628], [2.635, 7.332, 1.913], [7.623, 5.847, 1.239], [4.536, 10.9, 3.697], [4.956, 8.847, 5.673], [1.824, 5.8, 4.096], [0.061, 0.949, 9.052], [9.876, 1.949, 6.907], [4.871, 10.528, 9.869], [7.266, 4.914, 6.122], [6.345, 7.381, 7.289], [3.112, 6.614, 6.875], [0.052, 6.86, 1.281], [9.383, 6.444, 3.546], [9.839, 4.667, 5.625], [0.747, 3.241, 4.511], [4.878, 6.088, 1.476], [9.44, 8.041, 10.383], [7.239, 4.035, 9.093], [5.968, 2.606, 5.31], [1.322, 4.942, 6.541], [3.121, 2.111, 3.475], [7.302, 0.935, 9.414], [8.93, 10.148, 2.634], [4.957, 4.084, 3.137], [10.683, 4.069, 8.259], [5.046, 4.728, 6.923], [7.15, 9.63, 0.233], [9.008, 2.615, 9.942], [7.529, 3.221, 1.059], [5.091, 2.477, 9.433], [10.752, 0.136, 4.214], [9.776, 4.18, 2.28], [3.568, 4.18, 5.247], [6.895, 1.622, 3.015], [8.768, 10.932, 7.466], [5.916, 1.17, 0.271], [2.648, 0.697, 9.214], [6.932, 8.687, 3.849], [2.622, 10.209, 7.157], [8.83, 7.9, 1.787], [2.302, 9.73, 2.234], [9.861, 5.108, 10.902], [0.224, 7.871, 6.165], [5.503, 3.974, 0.129], [1.855, 8.596, 10.681], [2.957, 3.996, 8.412], [5.157, 5.725, 9.245], [4.797, 0.443, 6.131], [5.571, 6.363, 4.598], [8.152, 7.275, 5.406], [8.458, 6.005, 8.375], [2.269, 4.368, 1.975], [1.474, 2.133, 6.839], [3.529, 0.514, 1.026]], "Ta": [[1.72, 6.818, 5.625], [11.115, 3.562, 6.314], [6.511, 5.615, 7.869], [1.416, 0.568, 7.75], [9.552, 6.002, 1.612], [2.36, 3.826, 3.778], [8.817, 8.472, 3.73], [4.003, 1.124, 10.443], [3.914, 4.268, 9.946], [9.223, 4.527, 9.284], [5.615, 4.498, 4.972], [9.075, 9.314, 0.432], [1.245, 8.446, 1.215], [9.395, 0.47, 5.622], [2.604, 0.408, 2.693], [8.559, 2.663, 2.772], [6.183, 4.755, 1.783], [6.854, 2.623, 10.475], [9.281, 0.889, 8.885], [3.724, 10.207, 5.548], [0.533, 9.574, 4.988], [5.984, 0.938, 4.543]]}}, "run_times": ["melt and quench on the learned potential PET-MAD-S 1.6 (with VASP's single points, to correct its pressure), 6 runs (98 to 101 atoms): 7,624 to 13,702 s each on 4 vCPUs (AMD EPYC).", "r²SCAN+rVV10 relaxation in VASP, 6 runs (98 to 101 atoms): 936 to 1,885 s each on 16 vCPUs (AMD EPYC).", "r²SCAN response to a field in VASP, 4 runs (98 to 101 atoms): 1,227 to 4,126 s each on 16 vCPUs (AMD EPYC, Intel Xeon).", "r²SCAN response to a field in VASP (again, by damped steps, as the Born charges had missed their sum rule) (98 atoms): 1,628 s on 16 vCPUs (Intel Xeon).", "r²SCAN+rVV10 force constants in VASP, 4 runs (98 to 101 atoms): 769 to 1,509 s each on 16 vCPUs (AMD EPYC).", "r²SCAN+rVV10 elastic constants in VASP, 6 runs (98 to 101 atoms): 694 to 1,418 s each on 16 vCPUs (AMD EPYC, Intel Xeon).", "HSE06 levels in VASP, 4 runs (98 to 101 atoms): 307 to 357 s each on 16 vCPUs (AMD EPYC, Intel Xeon).", "r²SCAN optical spectrum in VASP, 4 runs (98 to 101 atoms): 603 to 957 s each on 16 vCPUs (AMD EPYC, Intel Xeon)."]}